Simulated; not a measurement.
{"formula": "CdNp4O12", "space_group": "P-1", "property": "relaxed structure and formation energy", "method": {"name": "r²SCAN", "program": "dft", "known_error": "On compounds of Pa to Cm in our tests, with or without rVV10, it missed over 50 measured formation enthalpies by 0.07 to 0.08 eV per atom and 147 volumes by 2.2% on average."}, "notes": ["A learned potential took the relaxation's first steps, and DFT finished it. No distortion of lower symmetry was looked for, except any that an order of spins or orbitals brings, so the crystal may be unstable against one.", "The values with spin–orbit coupling rest on a further run, with no atom moved and the spins started along c. All the others leave it out. With Pa to Cm we haven't tested the coupling's effect on the formation energy against measurement, and it can differ much between functionals and between programs.", "The hull is built from a list of measured and predicted phases of these elements, in the same method. Most of those were relaxed by a learned potential and then loosely by DFT, which in a few left the potential's cell as it was.", "In our tests the cohesive energies of Th to Cm missed by up to 1 eV per atom.", "A label such as Np1 counts that element's sites, in the structure's order.", "The formation energy is relative to hcp Cd, α-Np and O₂ molecules.", "Our list of phases has no other structure of this formula, so none was compared.", "A partly filled 5f shell has several states in r²SCAN, and a calculation can end in one that is up to 0.1 eV per atom above the lowest, with another gap and another ranking of the magnetic orders. An order of the 5f electrons can distort a crystal far more here than it really does: in our tests it strained a cubic one by 3.5%.", "The moments on neptunium are the spins alone, without the orbital moment, which opposes the spin and is usually as large or larger. The real moments on neptunium, and their order, may be quite different, or they may vanish.", "Neptunium has no stable isotope, so this crystal is radioactive.", "With spin–orbit coupling a gap in r²SCAN is usually too narrow, so it needn't be nearer the real one than the gap without.", "r²SCAN can choose the wrong magnetic order, or give one to a crystal that really has none."], "structure": {"cell": {"a": 7.031, "b": 7.087, "c": 7.141, "alpha": 109.73, "beta": 108.53, "gamma": 108.59}, "sites": [["Cd", "1a", 0, 0, 0], ["Np", "1b", 0, 0, 0.5], ["Np", "1c", 0, 0.5, 0], ["Np", "1d", 0.5, 0, 0], ["Np", "1h", 0.5, 0.5, 0.5], ["O", "2i", 0.0017, 0.6848, 0.2631], ["O", "2i", 0.1814, 0.3808, 0.1749], ["O", "2i", 0.2168, 0.0122, 0.8248], ["O", "2i", 0.252, 0.1761, 0.4783], ["O", "2i", 0.3186, 0.81, 0.0812], ["O", "2i", 0.4238, 0.6883, 0.6894]], "relaxed_in": "r²SCAN", "before_relaxation": {"source": "a calculated one from the Alexandria database", "space_group": "Immm", "cell": {"a": 8.184, "b": 8.216, "c": 8.287}, "sites": [["Cd", "2a", 0, 0, 0], ["Np", "8k", 0.25, 0.25, 0.25], ["O", "8l", 0, 0.2678, 0.2875], ["O", "8m", 0.2318, 0, 0.287], ["O", "8n", 0.1957, 0.2001, 0]]}}, "values": {"formation_energy_eV_per_atom": -2.891, "energy_above_hull_meV_per_atom": 48, "cohesive_energy_eV_per_atom": 5.98, "band_gap_eV": 0.98, "gap_is_direct": false, "least_direct_gap_eV": 1.07, "density_g_per_cm3": 7.45, "volume_Å3_per_atom": 16.41, "magnetic_order": "ferrimagnetic", "kind_of_order_is_decided_in_this_method": true, "net_moment_μB_per_formula_unit": 4.0, "formation_energy_with_spin_orbit_eV_per_atom": -2.929, "band_gap_with_spin_orbit_eV": 0.52, "dimensions_of_bonding": 3, "is_polar": false, "nearest_neighbours_Å": {"Np–O": 1.89, "Cd–O": 2.23}, "neighbours": {"Cd": "8 O (4 at 2.23 to 2.26 and 4 at 2.87 to 2.97 Å) [4 more O at 3.37 to 3.39 Å]", "Np1 and Np4": "6 O (2 at 1.90 and 4 at 2.29 to 2.32 Å, the nearest two 180° apart) [NpO₆ octahedron, uneven bonds, angles 81 to 99°]", "Np2": "6 O (2 at 1.89, 2 at 2.07 and 2 at 2.31 Å) [NpO₆ octahedron, uneven bonds, angles 85 to 95°]", "Np3": "6 O (2 at 1.92, 2 at 2.03 and 2 at 2.30 Å) [NpO₆ octahedron, uneven bonds]", "O1 and O6": "2 Np (1 at 1.89 to 1.90 and 1 at 2.30 to 2.31 Å) (155° apart)", "O2": "2 Np at 2.07 and 2.30 Å and 1 Cd at 2.23 Å", "O3": "2 Np at 2.03 and 2.29 Å and 1 Cd at 2.26 Å", "O4 and O5": "2 Np (1 at 1.90 to 1.92 and 1 at 2.31 to 2.32 Å) (153 to 155° apart) and 1 Cd at 2.87 to 2.97 Å"}, "shortest_distances_of_other_pairs_Å": {"Cd–Np": 3.52}, "lowest_mixture_of_other_formulas": [{"formula": "Np2O5", "space_group": "C2/c", "share_of_atoms": 0.412, "formation_energy_eV_per_atom": -3.315, "structure_is_from": "the Materials Project"}, {"formula": "CdNpO4", "space_group": "Cmmm", "share_of_atoms": 0.353, "formation_energy_eV_per_atom": -2.478, "structure_is_by_analogy": true}, {"formula": "NpO3", "space_group": "I4/mcm", "share_of_atoms": 0.235, "formation_energy_eV_per_atom": -2.971, "structure_is_by_analogy": true}], "energy_above_that_mixture_meV_per_atom": 48}, "notes_on_the_results": {"notes": ["The crystal's relaxation began in space group Immm with 17 atoms in the primitive cell, and didn't keep that symmetry.", "Through its 8 O, Cd shares edges with 8 Np. Through its 6 O, each Np shares edges with 2 Cd, and corners with 6 Np (Np–O–Np 143 to 155°).", "The band gap is indirect, from a point near k = (0.24, 0.18, 0.25) to Γ. Both edges of the gap belong to the majority spin. The least direct gap within one spin lies at the zone-boundary point k = (0, 0, 0.5). r²SCAN puts the filled 5f levels of neptunium too high and the empty ones too low, so the real gap may be much wider than r²SCAN's, as it was by 1.5 to 2 eV in our tests of three dioxides. Here k is in the reciprocal axes of the conventional cell."]}, "run_times": {"relaxation_and_ground_state": ["The learned potential PET-OMat, first guess at the structure, which DFT may not use (17 atoms): 5 s on 4 vCPUs (AMD EPYC).", "r²SCAN single point, 4 runs (17 atoms): from 29 s (108 k-points, light settings) to 4.3 min (96 k-points, spin-polarised, light settings) on 4 vCPUs (Intel Xeon), summing to 8.2 min.", "r²SCAN single point, 48 runs (spin-polarised): from 31 s to 5.8 min (both of those: 17 atoms, 108 k-points, light settings) on 16 vCPUs, summing to 84 min.", "r²SCAN relaxation, 9 runs (spin-polarised): from 1.7 min (34 atoms, 96 k-points, 5 steps) to 18 min (17 atoms, 192 k-points, 19 steps) on 16 vCPUs, summing to 84 min.", "r²SCAN relaxation (17 atoms, 192 k-points, spin-polarised, 18 steps): 48 min on 32 vCPUs (Intel Xeon).", "r²SCAN relaxation, with its SCF unconverged (17 atoms, 192 k-points, spin-polarised): 5.5 min on 16 vCPUs (Intel Xeon).", "r²SCAN single point with band energies, 3 runs (17 atoms, spin-polarised): from 84 s (48 k-points, bands at 17 k-points) to 4.7 min (180 k-points, bands at 53 k-points) on 16 vCPUs (Intel Xeon), summing to 11 min.", "r²SCAN+SOC single point with band energies, 2 runs (17 atoms, 48 k-points): 28 min (bands at 17 k-points) and 52 min (with a search for the band edges over many further k-points) on 16 vCPUs (Intel Xeon).", "Together these used 97 vCPU-hours."]}}